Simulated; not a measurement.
{"material": "amorphous Sb₄₉Ge₂₀Te₃₁", "family": "selector and phase-change alloys", "design": {"base": "Sb", "second": "Ge", "second_percent": 20, "third": "Te", "third_percent": 31, "fourth": null, "fourth_percent": 0}, "nominal_atomic_percent": {"Ge": 20.0, "Sb": 49.0, "Te": 31.0}, "method": "One cell of this glass, which learned potentials quenched from the melt and DFT then relaxed. One cell's values scatter about the glass's. The melts were cooled under a load, which was chosen to bring six trial glasses near their measured densities. So fast a quench leaves more disorder than a real glass has, and the composition may really crystallise or unmix. VASP then calculated the cells in r²SCAN+rVV10 at one k-point, without spin. A cell counts as relaxed if no force is over 0.15 eV/Å. A learned potential proposes how the ions follow a strain or a field, and directions in which it slides are pinned. That can leave one cell's modulus a fifth too high. The moduli are Voigt's averages, an upper bound. Neighbours are counted within 0.4 Å of the sum of their covalent radii but not across four-membered rings, and their means are over the atoms. The mean bond length averages each kind of bond's median. The formation energy is from the elements' crystals and molecules, whose runs had their own cutoff and k-meshes, with no correction. The electrons' responses are plain r²SCAN's. The spectrum is of independent electrons on a finer mesh, with the empty bands raised by HSE06's shift. Tauc's line is fitted where α is 100,000 to 400,000 per cm. The index is at 1550 nm, from that spectrum alone. The index leaves out the defects' absorption, below the Tauc gap or under 0.25 eV in r²SCAN. A nearly gapless cell's index can be a fifth from the others'.", "check_against_measurements": {"summary": "Against measurements on chalcogenide films and glasses, this method's mean error, and its root-mean-square error in a change, were: density 3% low and 4% (32 cases, and 1 with no value); Young's modulus 14% low and 20% (32 cases); index 7% high and 11% (18 cases); dielectric constant κ 4% high and 24% (8 cases, and 2 with no value); Tauc gap 22% low and 29% (27 cases). Over amorphous materials of all sorts, they were 1% high and 2% for 50 bond lengths, and 1% high and 13% for 53 coordination numbers. Between like materials the Tauc gap did no better than predicting no change. There were too few cases to judge dielectric constant κ. No formation energy or thermal conductivity was compared.", "properties": {"density": {"bar": "met", "least_change_taken_as_resolved": "10%"}, "Young's modulus": {"bar": "missed, with an error in a change of 20%, against a bar of 13% and 44% for predicting no change", "least_change_taken_as_resolved": "22%"}, "refractive index": {"bar": "missed, with an error in a change of 11%, against a bar of 3.5% and 22% for predicting no change", "least_change_taken_as_resolved": "13%"}, "mean bond length": {"bar": "missed, with an error in a change of 2.7% among films, against a bar of 2% and 22% for predicting no change", "least_change_taken_as_resolved": "4%"}, "mean coordination number": {"bar": "missed, with an error in a change of 13% (15% among films), against a bar of 10% and 69% for predicting no change", "least_change_taken_as_resolved": "17%"}}, "failed": {"Tauc gap, between like materials": "an error in a change of 29%, against a bar of 9% and 24% for predicting no change"}}, "atoms_in_the_cell": {"Ge": 20, "Sb": 48, "Te": 30}, "density_g_per_cm3": 5.877, "youngs_modulus_gpa": 31.552, "mean_coordination": 2.959, "mean_bond_length_angstrom": 2.793, "formation_energy_ev_per_atom": 0.089, "refractive_index": 5.759, "bulk_modulus_gpa": 22.292, "shear_modulus_gpa": 12.48, "hse06_gap_between_levels_at_gamma_ev": 0.605, "failures": ["It gave no response to a field. The electrons didn't reach self-consistency."], "structure_from_the_learned_potential": {"cubic_cell_side_angstrom": 14.487, "positions_angstrom": {"Ge": [[4.788, 12.678, 5.064], [2.787, 0.745, 2.052], [2.009, 9.097, 9.839], [4.839, 1.999, 1.606], [2.732, 13.544, 3.902], [3.324, 7.032, 4.268], [0.872, 0.326, 10.687], [8.994, 8.605, 2.876], [6.557, 14.054, 3.978], [6.267, 1.008, 14.42], [8.14, 9.33, 0.613], [7.167, 6.963, 3.253], [1.835, 7.778, 7.746], [11.037, 11.368, 5.439], [0.569, 11.08, 9.521], [5.968, 1.957, 3.754], [11.566, 9.926, 2.263], [3.571, 5.998, 7.946], [10.994, 3.03, 0.689], [4.533, 5.439, 5.716]], "Sb": [[5.105, 10.575, 3.095], [10.557, 9.956, 14.161], [1.887, 11.254, 2.754], [11.677, 0.854, 5.54], [1.678, 2.623, 3.563], [8.167, 2.709, 13.726], [4.023, 2.818, 5.374], [0.639, 8.543, 1.073], [10.479, 14.008, 9.267], [0.944, 7.476, 11.689], [13.543, 7.722, 4.292], [4.892, 11.084, 7.526], [6.668, 8.779, 6.885], [8.043, 3.302, 10.063], [13.77, 1.91, 9.215], [9.253, 9.207, 8.147], [6.11, 11.136, 0.409], [1.858, 2.237, 7.837], [0.944, 0.452, 5.292], [9.705, 7.903, 11.865], [7.133, 5.98, 5.734], [4.821, 7.814, 2.244], [9.116, 12.219, 7.454], [4.332, 8.927, 13.207], [1.128, 5.982, 3.272], [4.539, 9.776, 10.374], [13.296, 13.85, 3.635], [6.683, 12.705, 9.117], [1.669, 10.159, 13.373], [13.855, 11.106, 1.198], [7.442, 4.878, 1.544], [0.94, 14.329, 0.31], [13.87, 6.885, 7.107], [11.401, 5.062, 9.182], [0.144, 4.707, 0.104], [12.957, 14.011, 7.797], [13.103, 7.089, 14.017], [5.219, 0.946, 11.922], [3.078, 4.072, 9.732], [13.4, 3.193, 12.382], [13.185, 3.46, 2.231], [3.021, 12.315, 0.241], [3.153, 14.39, 9.329], [0.904, 4.687, 5.976], [11.729, 5.494, 3.67], [11.041, 11.706, 10.951], [8.213, 3.386, 3.893], [5.723, 0.165, 7.247]], "Te": [[10.589, 8.702, 5.51], [12.813, 3.558, 6.055], [8.41, 0.153, 5.82], [10.757, 6.623, 1.172], [9.819, 1.431, 2.522], [5.508, 7.187, 9.263], [2.767, 9.153, 5.719], [1.912, 1.592, 12.777], [8.075, 0.636, 11.342], [4.093, 12.537, 11.671], [4.59, 4.596, 1.407], [1.785, 12.538, 7.69], [8.884, 6.388, 9.366], [9.965, 2.922, 7.949], [3.352, 6.37, 12.715], [0.425, 5.228, 10.05], [5.938, 3.857, 12.369], [12.955, 10.118, 8.272], [7.302, 7.394, 13.493], [10.926, 4.589, 11.956], [10.425, 12.23, 2.99], [12.541, 8.431, 10.505], [12.153, 1.063, 13.777], [8.383, 10.284, 10.875], [5.893, 2.925, 8.282], [13.723, 11.433, 5.114], [10.186, 12.656, 13.471], [7.465, 13.531, 1.352], [14.195, 12.573, 11.551], [7.595, 10.378, 4.438]]}}, "structure_relaxed_by_dft": {"cubic_cell_side_angstrom": 14.649, "positions_angstrom": {"Ge": [[4.642, 12.623, 4.919], [2.911, 0.751, 1.949], [1.874, 9.128, 9.873], [4.995, 2.009, 1.545], [2.722, 13.602, 3.675], [3.286, 7.058, 4.316], [0.756, 0.433, 10.871], [9.162, 8.581, 3.175], [6.4, 14.226, 4.094], [6.56, 1.0, 14.627], [8.529, 9.615, 0.975], [7.137, 7.074, 3.225], [1.756, 7.782, 7.773], [11.182, 12.035, 5.74], [0.497, 11.204, 9.673], [5.949, 2.013, 3.802], [12.338, 10.411, 3.07], [3.477, 5.974, 7.997], [10.982, 3.22, 0.92], [4.533, 5.483, 5.779]], "Sb": [[5.361, 10.638, 3.153], [10.865, 10.216, 14.389], [1.714, 11.39, 2.592], [11.846, 0.713, 5.655], [1.814, 2.617, 3.53], [8.722, 2.341, 13.731], [4.014, 2.842, 5.454], [0.49, 8.699, 0.919], [10.666, 14.21, 9.368], [0.87, 7.481, 11.736], [13.895, 7.887, 4.254], [4.855, 11.138, 7.643], [6.771, 8.821, 6.937], [8.113, 3.137, 10.111], [13.799, 1.95, 9.244], [9.398, 8.928, 8.335], [6.466, 11.33, 0.58], [1.721, 2.23, 7.921], [1.099, 0.391, 5.222], [9.919, 8.318, 12.299], [7.134, 6.146, 5.731], [4.761, 7.939, 2.303], [9.1, 12.464, 7.63], [4.374, 9.0, 13.221], [1.085, 5.95, 3.185], [4.449, 9.645, 10.306], [13.495, 14.271, 3.536], [6.561, 12.858, 9.375], [1.752, 10.218, 13.421], [13.873, 11.311, 0.953], [7.548, 4.995, 1.551], [1.11, 14.418, 0.191], [13.992, 6.889, 7.018], [11.375, 4.89, 9.147], [14.61, 4.763, 14.622], [13.199, 14.105, 7.911], [13.18, 7.168, 13.965], [5.328, 0.812, 12.192], [2.94, 4.079, 9.857], [13.331, 3.045, 12.614], [13.293, 3.742, 2.337], [3.134, 12.359, 0.167], [2.998, 0.031, 9.405], [0.85, 4.711, 5.865], [11.84, 5.915, 3.65], [11.181, 11.863, 11.056], [8.163, 3.473, 3.992], [5.57, 0.216, 7.48]], "Te": [[11.027, 9.302, 5.871], [12.905, 3.442, 6.123], [8.192, 0.082, 6.024], [11.009, 6.898, 1.156], [9.865, 1.558, 2.784], [5.457, 7.147, 9.344], [2.626, 9.193, 5.731], [1.956, 1.688, 12.909], [8.135, 0.438, 11.343], [4.677, 12.66, 11.922], [4.715, 4.596, 1.271], [1.958, 12.559, 7.882], [8.84, 6.163, 9.208], [10.05, 2.724, 7.847], [3.324, 6.443, 12.843], [0.347, 5.138, 10.245], [6.613, 3.903, 12.603], [13.063, 10.326, 8.258], [7.63, 7.741, 13.947], [10.926, 4.492, 11.957], [10.558, 12.499, 3.157], [12.572, 8.428, 10.267], [12.151, 1.139, 14.323], [8.583, 10.483, 10.924], [5.884, 2.881, 8.351], [13.97, 11.76, 4.857], [10.121, 12.797, 13.53], [7.635, 13.73, 1.631], [14.478, 12.75, 11.773], [7.777, 10.428, 4.626]]}}, "run_times": ["melt and quench on a learned NEP in LAMMPS, and an anneal on PET-MAD-S 1.6, 6 runs (98 to 102 atoms): 738 to 1,216 s each on 4 vCPUs (AMD EPYC, Intel Xeon).", "r²SCAN+rVV10 relaxation in VASP, 6 runs (98 to 102 atoms): 619 to 2,013 s each on 16 vCPUs (AMD EPYC).", "a step, with no result, 4 runs: 93 to 7,977 s each on 16 vCPUs (AMD EPYC).", "r²SCAN+rVV10 elastic constants in VASP, 6 runs (98 to 102 atoms): 869 to 1,778 s each on 16 vCPUs (AMD EPYC, Intel Xeon).", "HSE06 levels in VASP, 4 runs (98 to 102 atoms): 178 to 218 s each on 16 vCPUs (AMD EPYC).", "r²SCAN optical spectrum in VASP, 4 runs (98 to 102 atoms): 449 to 730 s each on 16 vCPUs (AMD EPYC)."]}